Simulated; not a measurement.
{"formula": "CsSb(PO4)2", "space_group": "P-3", "property": "point defect", "of": {"defect": "F on O's site", "site": ["O", "2d", "1/3", "2/3", 0.1528]}, "method": {"name": "HSE06 supercell at one k-point, with the atoms held where r²SCAN left them after a search in PBEsol, and corrected for its size", "program": "VASP 6.6.1, with our DFT code for the band gap and the permittivities, and pydefect 0.10.1 for the correction"}, "notes": ["Charges from +1 to −1 were calculated, in a supercell of 48 atoms whose images lie 9.7 Å apart. There, at one mean-value k-point, away from Γ, VASP relaxed twelve defect structures with PBEsol, and then, with r²SCAN, the best at each charge that the defect held. A relaxation stops, often at its first step in the second functional, once it is predicted to gain under 4 meV more in the first or 8 meV in the second, and that gain is counted. One that runs out of steps may have up to 50 meV left. The size correction (after Kumagai and Oba) uses a static permittivity of 6.0 to 6.7 by axis. Of two sites it is on the one that is lowest at a charge of +1, by 1.02 eV in PBEsol. Its other charges were started only there, and on another site its levels may differ.", "VASP then ran HSE06 on three of the defect's structures and on the perfect cell, with the atoms held. Those are the states that were stable in r²SCAN or might become so, and the hybrid hasn't tested any other charge. The valence-band top is the perfect cell's highest level, moved by r²SCAN's step from its k-point to the true top, and the gap of 5.2 eV is HSE06's by our DFT code. These values leave out spin–orbit coupling, which hardly changes the ground state's gap.", "Only the nearest neighbours are listed, so longer bonds may be left out.", "The remaining notes are on the crystal's structure and ground state.", "The gap in r²SCAN is typically 20 to 30% too narrow, by our tests."], "caution": "Some of these results are doubtful; see the notes after them.", "values": {"host_band_gap_eV": 5.24, "stable_charges": [1, -1], "transition_levels": [{"charges": "+1/-1", "above_valence_band_eV": 3.28, "below_conduction_band_eV": 1.96}]}, "structure": {"cell": {"a": 4.851, "c": 9.269}, "sites": [["Cs", "1a", 0, 0, 0], ["Sb", "1b", 0, 0, 0.5], ["P", "2d", "1/3", "2/3", 0.3123], ["O", "2d", "1/3", "2/3", 0.1528], ["O", "6g", 0.0551, 0.3498, 0.3745]], "relaxed_in": "r²SCAN", "starting_structure": "a measured one from the Crystallography Open Database"}, "ground_state": {"method": "r²SCAN", "program": "our DFT code", "energy_above_hull_meV_per_atom": 0, "magnetic_order": "none"}, "notes_on_the_results": {"notes": ["As the Fermi level rises through the gap, the defect's charge goes from +1 to −1. (+1/−1) lies 3.28 eV above the valence-band top and 1.96 eV below the conduction-band bottom. It takes more than one electron at once (negative U), and there the charge 0 lies 0.67 eV higher.", "Counting from the valence-band top, the study from r²SCAN's energies, in the same gap, has (+1/0) at 3.19 eV; (0/−1) at 3.36 eV. That study's energy at a charge of 0 isn't plain r²SCAN's, whose self-interaction tends to spread a carrier. The trapped electron's energy is taken from its orbital, as calculated in the same structure without that carrier. Not all of that study's levels are settled.", "At a charge of +1, it has 1 P at 1.56 Å, where O had 1 P at 1.48 Å. At a charge of −1, it has 1 P at 1.58 Å, where O had 1 P at 1.48 Å, and lies 1.3 Å off the site, and one O atom has moved 1.4 Å towards the defect's site.", "With self-interaction taken out, the study in r²SCAN traps an electron 2.04 eV from the conduction-band bottom, at a charge of 0. Methods can differ by half an eV or more on such a carrier, even on one structure.", "HSE06 often makes so wide a gap too narrow, by a few tenths of an eV or, in the widest, by over 2 eV, so levels may lie further from one edge or both than is given, and one just inside the true gap may be missed."], "on_the_method": {"known_error": "Twenty donors' levels were 0.13 eV from measured ones on average, but the eight deeper than 0.1 eV were 0.3 off and the worst 1.2."}}, "run_times": {"this_property": ["Our DFT code, r²SCAN single point (12 atoms, 75 k-points): 6 s on 4 vCPUs (AMD EPYC).", "Our DFT code, HSE06 single point with band energies (12 atoms, 32 k-points, bands at 1 k-point): 22 s on 16 vCPUs (AMD EPYC).", "Our DFT code, r²SCAN single point with band energies (12 atoms, 144 k-points, bands at 4 k-points): 9 s on 4 vCPUs (AMD EPYC).", "Our DFT code, r²SCAN DFPT Γ-point phonons, permittivity and Born charges with their ground state (12 atoms, 75 k-points, further k-points of its own for the field's response): 21 s on 16 vCPUs (AMD EPYC).", "pydefect, finite-size charge corrections, 18 runs: 2 to 3 s each on 4 vCPUs (AMD EPYC), summing to 42 s.", "Its runs, timed or not, include those on the perfect crystal, and the semilocal search for the defect's structures."]}}